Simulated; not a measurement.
{"formula": "CsCrP2Se6S", "space_group": "C2", "property": "magnetic ground state among collinear orders", "method": {"name": "r²SCAN+rVV10", "program": "dft", "known_error": "On insulators without a U in our tests, it told rightly whether a magnet has a net moment or is an antiferromagnet in 124 of 135, missed measured ordered moments by 0.4 μB on average, and gave an order to 9 of 22 that really have none. Its competing phases and elements may have used any of our builds. Put on one zero, their energies agreed within 0.13 meV per atom in nine of ten, but about one magnetic run in fifty ended in another state."}, "notes": ["The moments are spins alone, and a site's is that within a sphere whose radius is about 0.4 of its atom's shortest bond.", "Without a U, the gap in r²SCAN+rVV10 of a compound with moments on an open d shell can be several times too narrow."], "caution": "Some of these results are doubtful; see the notes after them.", "structure": {"cell": {"a": 8.962, "b": 10.135, "c": 6.791, "beta": 98.37}, "sites": [["Cs", "2a", 0, 0, 0], ["Cr", "2b", 0, 0.5689, 0.5], ["P", "4c", 0.1958, 0.2203, 0.5734], ["Se", "4c", 0.1394, 0.3965, 0.7304], ["Se", "4c", 0.1589, 0.5917, 0.223], ["Se", "4c", 0.1836, 0.7389, 0.6823], ["S", "2b", 0, 0.0968, 0.5]], "relaxed_in": "r²SCAN+rVV10", "starting_structure": "a calculated one from the Open Quantum Materials Database"}, "values": {"magnetic_order": "antiferromagnetic", "kind_of_order_is_decided_in_this_method": true, "net_moment_μB_per_formula_unit": 0.0, "site_moments_μB": {"Cr": [2.84, -2.84]}, "list_of_orders": [{"order": "the ground state's order (spins opposed in all of the Cr–Cr pairs at 6.76 Å and none at 6.79 Å)", "energy_meV_per_magnetic_atom": -5.6}, {"order": "spins opposed in all of the Cr–Cr pairs at 6.76 Å and all at 6.79 Å", "energy_meV_per_magnetic_atom": -5.6}, {"order": "spins opposed in half of the Cr–Cr pairs at 6.76 Å and none at 6.79 Å", "energy_meV_per_magnetic_atom": -4.8}, {"order": "spins opposed in half of the Cr–Cr pairs at 6.76 Å and all at 6.79 Å", "energy_meV_per_magnetic_atom": -4.2}, {"order": "parallel spins", "energy_meV_per_magnetic_atom": 0}]}, "ground_state": {"method": "r²SCAN+rVV10", "program": "dft", "energy_above_hull_meV_per_atom": 4}, "notes_on_the_results": {"notes": ["By their coarse meshes of k-points, the list's energies can be several meV off.", "Spins are opposed in all of the Cr–Cr pairs at 6.76 Å and in none at 6.79 Å. The spins form alternating (010) layers, 5.1 Å apart. With its spins parallel, the net moment is 3.00 μB per formula unit, which counts the spin outside the spheres too.", "This is the lowest state found from seven collinear starts. The list's distances and energies, per Cr, are from rougher runs with fewer k-points, on the structure relaxed from parallel spins. With the full k-points, and relaxed only where that promised a gain, this state lies 5.7 meV per Cr below parallel spins. Relaxing this order promised next to no gain, so its structure is the one to which the parallel start relaxed. The list leaves out further states, from +0.3 up."]}}